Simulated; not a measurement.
{"formula": "Fe2PtGa", "space_group": "P4/mmm", "property": "magnetic ground state among collinear orders", "method": {"name": "r²SCAN", "program": "dft", "known_error": "On metals of V to Ni other than oxides and halides in our tests, it told rightly whether a magnet has a net moment or is an antiferromagnet in 82 of 96, made strong magnets' net moments 14% too large on average, and gave moments to 13 of 22 that have no magnetic order. Its competing phases and elements may have used any of our builds. Put on one zero, their energies agreed within 0.13 meV per atom in nine of ten, but about one magnetic run in fifty ended in another state."}, "notes": ["The moments are spins alone, and a site's is that within a sphere whose radius is about 0.4 of its atom's shortest bond.", "The values with spin–orbit coupling rest on a further run, with no atom moved and the spins started along c. All the others leave it out.", "Moments that are too large can reverse the polarisation's sign, as they do in iron.", "r²SCAN puts the magnetic metals Cr, Fe and Co too low in energy beside many of their compounds, so one that has been made can seem unstable, most of all where that element is among its competing phases.", "In our tests r²SCAN made most magnetic metals' net moments too large, a few by over half. A weak moment can be several times too large, and even a large one may not be real."], "caution": "Some of these results are doubtful; see the notes after them.", "values": {"magnetic_order": "ferromagnetic", "kind_of_order_is_decided_in_this_method": true, "net_moment_μB_per_formula_unit": 5.63, "magnetisation_T": 1.22, "site_moments_μB": {"Fe": 2.94, "Pt": 0.13, "Ga": -0.11}, "spin_polarisation_at_fermi_level_percent": -40, "with_spin_orbit": {"sizes_of_spin_moments_μB": {"Fe": 2.93}, "net_spin_moment_μB_per_formula_unit": 5.63}, "without_it_on_the_same_k_points": {"sizes_of_spin_moments_μB": {"Fe": 2.94}, "net_spin_moment_μB_per_formula_unit": 5.63}, "list_of_orders": [{"order": "parallel spins", "energy_meV_per_magnetic_atom": 0}, {"order": "spins opposed in none of the Fe–Fe pairs at 2.61 Å, none at 3.69 Å and half at 3.95 Å", "energy_meV_per_magnetic_atom": 13.6}, {"order": "spins opposed in none of the Fe–Fe pairs at 2.61 Å, none at 3.69 Å and all at 3.95 Å", "energy_meV_per_magnetic_atom": 26}, {"order": "spins opposed in half of the Fe–Fe pairs at 2.61 Å, half at 3.69 Å and none at 3.95 Å", "energy_meV_per_magnetic_atom": 179}, {"order": "spins opposed in all of the Fe–Fe pairs at 2.61 Å, none at 3.69 Å and all at 3.95 Å", "energy_meV_per_magnetic_atom": 394}]}, "structure": {"cell": {"a": 3.69, "c": 3.943}, "sites": [["Fe", "2e", 0, 0.5, 0.5], ["Pt", "1a", 0, 0, 0], ["Ga", "1c", 0.5, 0.5, 0]], "relaxed_in": "r²SCAN", "starting_structure": "a calculated one from the Alexandria database"}, "ground_state": {"method": "r²SCAN", "program": "dft", "energy_above_hull_meV_per_atom": 42}, "notes_on_the_results": {"notes": ["By their coarse meshes of k-points, the list's energies can be several meV off.", "The polarisation is averaged over about 0.1 eV, and is negative since it favours the minority spin.", "This is the lowest state found from 11 collinear starts. The list's distances and energies, per Fe, are from rougher runs with fewer k-points, on the structure relaxed from parallel spins. With the two compared states relaxed and with the full k-points, the best other state of short period (spins opposed in none of the pairs at 2.61 Å, none at 3.69 Å and all at 3.95 Å) lies 29 meV per Fe higher. An order that turns over less often, as with two layers up and two down, or unevenly, as with one spin in four, lies closer to parallel spins, at +14.7 meV per Fe with the full k-points, but isn't counted as the best other state. The list leaves out further states, from +224 up."]}}